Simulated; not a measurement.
{"material": "amorphous Ge₂₂Sb₂₂Se₃₄Te₂₂", "nominal_atomic_percent": {"Ge": 22.0, "Sb": 22.0, "Se": 34.0, "Te": 22.0}, "how_its_cells_were_made": "A learned potential (a NEP) cooled 6 melts of about 100 atoms (starting temperature 1200 K) at 0.7 K/ps, under 0.3 GPa, and another, PET-MAD, annealed them. VASP, in r²SCAN+rVV10 without spin, then relaxed each glass's atoms and volume at 0 K. The melts were cooled under a load, which was chosen to bring six trial glasses near their measured densities. So fast a quench leaves more disorder than a real glass has, and the composition may really crystallise or unmix.", "cells": 6, "density": {"method": "The volume that VASP's r²SCAN+rVV10 gave after the learned potential's quench.", "known_error": "It was about 4% under the measured density in 32 chalcogenide glasses and films.", "g_per_cm3": 5.23}, "thermal_conductivity": {"method": "Calculated by the harmonic theory of Allen and Feldman, in r²SCAN+rVV10 without spin, by our plane-wave PAW DFT code. That relaxed each cell's atoms again at its volume, to 0.003 eV/Å, and found its force constants by perturbation theory, at 300 eV and Γ. They were interpolated to 4×4×4 wavevectors, with the long-ranged forces of the Born charges. A mode's diffusivity sums its couplings to the others by the heat flux, and we gave that sum's delta function a Gaussian's standard deviation of 0.32 to 0.35 meV, which is four spacings of the lower half of the modes. The modes have Bose–Einstein statistics, and the structure is frozen at every temperature. Anharmonicity, the long free paths of sound waves, any electrons' heat and a film's interfaces are left out.", "known_error": "It usually reads low, and it failed its check on changes. For about 35 chalcogenide glasses and films at room temperature, it gave a median of about 0.75 of the measured value, and 0.6 to 1.15 for eight in ten. Most bulk selenides read about 0.7, as did Ge₂Sb₂Te₅, the best-measured film, while one laboratory's films and two Te-rich glasses mostly read high. It followed the changes among bulk Ge–Ga–Se glasses, but among like tellurides it did worse than assuming none. Other temperatures are unchecked, and many such glasses soften or crystallise below 600 K.", "numerical_tests": "In tests on about ten chalcogenide cells, another k-point moved the value at 300 K by up to 4%, and the recommended 500 eV by about 1% at most. Leaving out the Born charges' forces lowered it by 2 to 6%. VASP's force constants, with our own sum, gave 7% more in one cell. Twice the atoms moved GeSe₂'s by −1 ± 3%.", "cautions": ["Some of these results are doubtful; see the notes after them."], "at_300_k_w_per_m_k": 0.155, "its_standard_error_over_the_cells": 0.003, "by_cell_at_300_k_w_per_m_k": {"1": 0.144, "2": 0.163, "3": 0.16, "4": 0.147, "5": 0.163, "6": 0.155}, "thermal_diffusivity_at_300_k_mm2_per_s": 0.12, "by_temperature_w_per_m_k": {"100 K": 0.143, "150 K": 0.15, "200 K": 0.153, "250 K": 0.154, "300 K": 0.155, "400 K": 0.156, "500 K": 0.156, "600 K": 0.157}, "notes_on_the_results": {"cautions": ["In cell 2, some interpolated modes away from Γ are imaginary, and are left out."]}}, "minimum_thermal_conductivity": {"method": "Cahill and Pohl's formula, for comparison, with the speeds of sound from Voigt's averages of VASP's r²SCAN+rVV10 elastic constants. For those a learned potential proposed how the ions follow a strain.", "known_error": "It reads high. For about 35 chalcogenides, the value at 300 K was a median 1.3 times the measured one, and 1.1 to 2.1 for eight in ten. Such cells' Young's moduli average about 14% under the measured ones, so the speeds are probably a little low.", "longitudinal_and_transverse_speeds_km_per_s": [2.3, 1.23], "at_300_k_w_per_m_k": 0.26, "at_high_temperature_w_per_m_k": 0.27}, "thermodynamics": {"method": "Our harmonic sums over the same r²SCAN+rVV10 modes of our DFT code, at constant volume.", "known_error": "They weren't checked against measurements. They leave out anharmonicity, expansion, the glass transition and the configurational entropy.", "heat_capacity_j_per_g_k": {"100 K": 0.196, "150 K": 0.224, "200 K": 0.236, "250 K": 0.243, "300 K": 0.246, "400 K": 0.25, "500 K": 0.252, "600 K": 0.253}, "vibrational_entropy_at_300_k_j_per_k_and_mole_of_atoms": 45.0, "zero_point_energy_mev_per_atom": 22.0}, "vibrations": {"method": "Our sums over the same harmonic r²SCAN+rVV10 modes and Allen–Feldman diffusivities of our DFT code, with the cells pooled. A participation ratio is 1 where all atoms share a mode's energy equally.", "known_error": "They weren't checked against measurements. In four cells of various glasses, VASP's wavenumbers agreed within about 5 cm⁻¹ (root mean square). So small a cell describes the lowest band poorly, and overstates a localised mode's participation ratio.", "columns": ["per cent of the modes", "their mean diffusivity in mm²/s", "per cent of the conductivity at 300 K", "their mean participation ratio at Γ", "per cent of the infrared intensity at Γ, by the Born charges of every cell"], "by_wavenumber_per_cm": {"0 to 20": [2.6, 0.497, 11.2, 0.35, 0.7], "20 to 40": [9.8, 0.291, 24.6, 0.46, 3.0], "40 to 60": [13.2, 0.2, 22.6, 0.47, 5.0], "60 to 80": [12.9, 0.147, 16.1, 0.46, 7.7], "80 to 100": [10.9, 0.106, 9.8, 0.39, 8.6], "100 to 120": [7.2, 0.074, 4.5, 0.28, 9.0], "120 to 140": [5.9, 0.051, 2.5, 0.18, 10.9], "140 to 160": [7.6, 0.045, 2.8, 0.18, 13.0], "160 to 180": [7.6, 0.039, 2.5, 0.18, 11.4], "180 to 200": [6.2, 0.033, 1.6, 0.14, 8.9], "200 to 220": [5.6, 0.024, 1.1, 0.1, 6.5], "220 to 240": [3.8, 0.013, 0.4, 0.07, 4.9], "240 to 260": [2.6, 0.01, 0.2, 0.06, 3.8], "260 to 280": [2.3, 0.006, 0.1, 0.04, 3.4], "280 to 300": [1.5, 0.005, 0.1, 0.04, 2.8], "300 to 320": [0.1, 0.002, 0.0, 0.03, 0.3]}}, "dielectric_response": {"method": "Perturbation theory in r²SCAN+rVV10 by our DFT code, on one shifted k-point, with the ions' part from the harmonic modes at Γ. One soft mode can dominate that part in a cell, so these are medians over every cell.", "known_error": "These weren't checked against measurements, and defect levels in a quenched cell's gap can inflate them. In 99 chalcogenide cells the electronic constant was a median 6% above that of a method in VASP, and the static one 9%. In every cell, the program warned that the k-points may be too few for this response.", "electronic_dielectric_constant": 13.5, "static_dielectric_constant": 30.6, "mean_born_charges_e": {"Ge": 2.25, "Sb": 2.88, "Se": -2.21, "Te": -1.77}}, "run_times": ["r²SCAN+rVV10 relaxation, perturbation theory with a field and Allen–Feldman sums in our DFT code, 6 runs (100 atoms): 915 to 1,310 s each on 16 vCPUs (AMD EPYC)."]}